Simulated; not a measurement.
{"formula": "MgV4O10", "space_group": "Amm2", "property": "shifts of the vibrations at Γ with pressure", "method": {"name": "harmonic modes at Γ, from force constants by displacements in r²SCAN+U, in cells with 2% less and more volume, with the shape and atoms relaxed, in the same magnetic order", "program": "The DFT code, with our own scripts for the modes and their slopes", "known_error": "We haven't tested a magnet's slopes against measurement, but in 14 insulators without moments, half of 62 measured slopes, all under 10 cm⁻¹ per GPa, were met within 0.4."}, "notes": ["A Grüneisen parameter is −d ln ν/d ln V, and a slope is that times the frequency over the bulk modulus, both at zero pressure and 0 K.", "In our tests, two codes' Grüneisen parameters differed by up to 0.15 for lines above 170 cm⁻¹, and mostly by up to 0.4 for those from 90 to 150, and none under 90 was compared. For a line near 90 cm⁻¹ that pressure softens fast, they were −5.9 and −4.4.", "Polar modes are taken at their transverse frequencies.", "The magnetic order lowers the symmetry, and so splits some lines. Their means are given.", "The remaining notes are on the crystal's structure and ground state.", "r²SCAN+U can choose the wrong magnetic order, or give one to a crystal that really has none.", "A U can give moments to a compound with one d electron that really has none, as it does the metal SrVO₃, and VO₂, whose ions really pair."], "values": {"highest_mode_slope_cm-1_per_GPa": 0.2, "highest_mode_gruneisen_parameter": 0.01, "least_gruneisen_parameter_of_modes_from_50_cm-1": -1.1, "modes": [{"frequency_cm-1": 76, "symmetry": "B1", "allowed_in": "Raman and infrared", "gruneisen_parameter": 0.7, "slope_cm-1_per_GPa": 0.7, "kinetic_energy_and_motion": "V 50%, O 48%"}, {"frequency_cm-1": 78, "symmetry": "A2", "allowed_in": "Raman", "gruneisen_parameter": 0.1, "slope_cm-1_per_GPa": 0.1, "kinetic_energy_and_motion": "V 59%, O 41%"}, {"frequency_cm-1": 92, "symmetry": "A1", "allowed_in": "Raman and infrared", "gruneisen_parameter": 0.3, "slope_cm-1_per_GPa": 0.4, "kinetic_energy_and_motion": "O 48%, V 45%"}, {"frequency_cm-1": 131, "symmetry": "A2", "allowed_in": "Raman", "gruneisen_parameter": -1.1, "slope_cm-1_per_GPa": -2.0, "kinetic_energy_and_motion": "O 79%, V 21%"}, {"frequency_cm-1": 131, "symmetry": "B2", "allowed_in": "Raman and infrared", "gruneisen_parameter": 0.4, "slope_cm-1_per_GPa": 0.8, "kinetic_energy_and_motion": "O 51%, V 42%"}, {"frequency_cm-1": 144, "symmetry": "B1", "allowed_in": "Raman and infrared", "gruneisen_parameter": 0.5, "slope_cm-1_per_GPa": 0.9, "kinetic_energy_and_motion": "O 52%, V 46%"}, {"frequency_cm-1": 166, "symmetry": "A1", "allowed_in": "Raman and infrared", "gruneisen_parameter": 1.1, "slope_cm-1_per_GPa": 2.5, "kinetic_energy_and_motion": "O 69%, V 30%"}, {"frequency_cm-1": 173, "symmetry": "B1", "allowed_in": "Raman and infrared", "gruneisen_parameter": 1.75, "slope_cm-1_per_GPa": 4.3, "kinetic_energy_and_motion": "O 52%, Mg 33%, V 15%"}, {"frequency_cm-1": 203, "symmetry": "B2", "allowed_in": "Raman and infrared", "gruneisen_parameter": -0.97, "slope_cm-1_per_GPa": -2.8, "kinetic_energy_and_motion": "O 91%"}, {"frequency_cm-1": 224, "symmetry": "B1", "allowed_in": "Raman and infrared", "gruneisen_parameter": -0.05, "slope_cm-1_per_GPa": -0.2, "kinetic_energy_and_motion": "O 68%, V 30%"}, {"frequency_cm-1": 233, "symmetry": "A2", "allowed_in": "Raman", "gruneisen_parameter": -0.16, "slope_cm-1_per_GPa": -0.5, "kinetic_energy_and_motion": "O 59%, V 41%"}, {"frequency_cm-1": 236, "symmetry": "B2", "allowed_in": "Raman and infrared", "gruneisen_parameter": 0.18, "slope_cm-1_per_GPa": 0.6, "kinetic_energy_and_motion": "O 67%, Mg 30%"}, {"frequency_cm-1": 243, "symmetry": "A1", "allowed_in": "Raman and infrared", "gruneisen_parameter": 0.06, "slope_cm-1_per_GPa": 0.2, "kinetic_energy_and_motion": "O 62%, V 37%"}, {"frequency_cm-1": 269, "symmetry": "B2", "allowed_in": "Raman and infrared", "gruneisen_parameter": -0.45, "slope_cm-1_per_GPa": -1.7, "kinetic_energy_and_motion": "O 69%, V 31%"}, {"frequency_cm-1": 272, "symmetry": "A2", "allowed_in": "Raman", "gruneisen_parameter": -0.22, "slope_cm-1_per_GPa": -0.8, "kinetic_energy_and_motion": "O 50%, V 50%"}, {"frequency_cm-1": 279, "symmetry": "A1", "allowed_in": "Raman and infrared", "gruneisen_parameter": 0.74, "slope_cm-1_per_GPa": 2.9, "kinetic_energy_and_motion": "O 58%, Mg 38%"}, {"frequency_cm-1": 285, "symmetry": "B2", "allowed_in": "Raman and infrared", "gruneisen_parameter": 0.4, "slope_cm-1_per_GPa": 1.6, "kinetic_energy_and_motion": "V 38%, O 34%, Mg 28%"}, {"frequency_cm-1": 296, "symmetry": "B1", "allowed_in": "Raman and infrared", "gruneisen_parameter": 1.14, "slope_cm-1_per_GPa": 4.8, "kinetic_energy_and_motion": "O 55%, Mg 25%, V 20%"}, {"frequency_cm-1": 320, "symmetry": "A1", "allowed_in": "Raman and infrared", "gruneisen_parameter": 0.17, "slope_cm-1_per_GPa": 0.8, "kinetic_energy_and_motion": "O 91%"}, {"frequency_cm-1": 335, "symmetry": "B1", "allowed_in": "Raman and infrared", "gruneisen_parameter": 1.59, "slope_cm-1_per_GPa": 7.5, "kinetic_energy_and_motion": "O 63%, Mg 25%"}, {"frequency_cm-1": 353, "symmetry": "A1", "allowed_in": "Raman and infrared", "gruneisen_parameter": 0.59, "slope_cm-1_per_GPa": 3.0, "kinetic_energy_and_motion": "O 81%"}, {"frequency_cm-1": 361, "symmetry": "B1", "allowed_in": "Raman and infrared", "gruneisen_parameter": 0.4, "slope_cm-1_per_GPa": 2.0, "kinetic_energy_and_motion": "O 56%, V 44%"}, {"frequency_cm-1": 412, "symmetry": "A1", "allowed_in": "Raman and infrared", "gruneisen_parameter": 0.47, "slope_cm-1_per_GPa": 2.7, "kinetic_energy_and_motion": "O 57%, V 31%"}, {"frequency_cm-1": 420, "symmetry": "B1", "allowed_in": "Raman and infrared", "gruneisen_parameter": 0.39, "slope_cm-1_per_GPa": 2.3, "kinetic_energy_and_motion": "O 68%, V 31%"}, {"frequency_cm-1": 426, "symmetry": "A1", "allowed_in": "Raman and infrared", "gruneisen_parameter": 0.75, "slope_cm-1_per_GPa": 4.5, "kinetic_energy_and_motion": "O 56%, Mg 26%, V 18%"}, {"frequency_cm-1": 468, "symmetry": "B1", "allowed_in": "Raman and infrared", "gruneisen_parameter": 0.7, "slope_cm-1_per_GPa": 4.7, "kinetic_energy_and_motion": "O 79%, V 21%"}, {"frequency_cm-1": 496, "symmetry": "A1", "allowed_in": "Raman and infrared", "gruneisen_parameter": 0.56, "slope_cm-1_per_GPa": 3.9, "kinetic_energy_and_motion": "O 66%, V 34%"}, {"frequency_cm-1": 527, "symmetry": "A1", "allowed_in": "Raman and infrared", "gruneisen_parameter": 0.61, "slope_cm-1_per_GPa": 4.6, "kinetic_energy_and_motion": "O 90%"}, {"frequency_cm-1": 528, "symmetry": "B2", "allowed_in": "Raman and infrared", "gruneisen_parameter": 1.61, "slope_cm-1_per_GPa": 12.1, "kinetic_energy_and_motion": "O 74%, Mg 24%"}, {"frequency_cm-1": 536, "symmetry": "B1", "allowed_in": "Raman and infrared", "gruneisen_parameter": 0.62, "slope_cm-1_per_GPa": 4.7, "kinetic_energy_and_motion": "O 91%"}, {"frequency_cm-1": 537, "symmetry": "A1", "allowed_in": "Raman and infrared", "gruneisen_parameter": 0.65, "slope_cm-1_per_GPa": 5.0, "kinetic_energy_and_motion": "O 63%, V 37%"}, {"frequency_cm-1": 538, "symmetry": "A2", "allowed_in": "Raman", "gruneisen_parameter": 1.05, "slope_cm-1_per_GPa": 8.0, "kinetic_energy_and_motion": "O 78%, V 22%"}, {"frequency_cm-1": 543, "symmetry": "B2", "allowed_in": "Raman and infrared", "gruneisen_parameter": 1.06, "slope_cm-1_per_GPa": 8.2, "kinetic_energy_and_motion": "O 81%, V 19%"}, {"frequency_cm-1": 635, "symmetry": "B1", "allowed_in": "Raman and infrared", "gruneisen_parameter": 0.85, "slope_cm-1_per_GPa": 7.7, "kinetic_energy_and_motion": "O 89%"}, {"frequency_cm-1": 655, "symmetry": "A1", "allowed_in": "Raman and infrared", "gruneisen_parameter": 0.51, "slope_cm-1_per_GPa": 4.7, "kinetic_energy_and_motion": "O 65%, V 35%"}, {"frequency_cm-1": 674, "symmetry": "A2", "allowed_in": "Raman", "gruneisen_parameter": 0.78, "slope_cm-1_per_GPa": 7.5, "kinetic_energy_and_motion": "O 92%"}, {"frequency_cm-1": 676, "symmetry": "B2", "allowed_in": "Raman and infrared", "gruneisen_parameter": 0.79, "slope_cm-1_per_GPa": 7.5, "kinetic_energy_and_motion": "O 93%"}, {"frequency_cm-1": 850, "symmetry": "B1", "allowed_in": "Raman and infrared", "gruneisen_parameter": 0.49, "slope_cm-1_per_GPa": 6.0, "kinetic_energy_and_motion": "O 85%; stretches V–O"}, {"frequency_cm-1": 975, "symmetry": "B1", "allowed_in": "Raman and infrared", "gruneisen_parameter": 0.51, "slope_cm-1_per_GPa": 7.0, "kinetic_energy_and_motion": "O 77%, V 23%; stretches V–O"}, {"frequency_cm-1": 1007, "symmetry": "A1", "allowed_in": "Raman and infrared", "gruneisen_parameter": 0.44, "slope_cm-1_per_GPa": 6.3, "kinetic_energy_and_motion": "O 77%, V 23%; stretches V–O"}, {"frequency_cm-1": 1084, "symmetry": "B1", "allowed_in": "Raman and infrared", "gruneisen_parameter": -0.01, "slope_cm-1_per_GPa": -0.2, "kinetic_energy_and_motion": "O 75%, V 25%; stretches V–O"}, {"frequency_cm-1": 1095, "symmetry": "A1", "allowed_in": "Raman and infrared", "gruneisen_parameter": 0.01, "slope_cm-1_per_GPa": 0.2, "kinetic_energy_and_motion": "O 74%, V 25%; stretches V–O"}], "bulk_modulus_GPa": 70, "percent_change_of_axes_for_1_percent_of_volume": {"a": 0.24, "b": 0.1, "c": 0.66}}, "structure": {"cell": {"a": 11.167, "b": 3.605, "c": 10.057}, "sites": [["Mg", "2a", 0, 0, 0], ["V", "4c", 0.1509, 0, 0.3076], ["V", "4c", 0.3514, 0, 0.9044], ["O", "2a", 0, 0, 0.4083], ["O", "2b", 0.5, 0, 0.8393], ["O", "4c", 0.1218, 0, 0.1491], ["O", "4c", 0.1735, 0, 0.8719], ["O", "4c", 0.3201, 0, 0.3559], ["O", "4c", 0.3669, 0, 0.0589]], "relaxed_in": "r²SCAN+U (U = 1 eV on V)", "starting_structure": "a calculated one from the Alexandria database"}, "ground_state": {"method": "r²SCAN+U", "program": "dft", "energy_above_hull_meV_per_atom": 67, "magnetic_order": "antiferromagnetic"}, "notes_on_the_results": {"notes": ["A separate calculation of its harmonic spectrum, by frozen waves, found no imaginary mode at its own wavevectors.", "The remaining notes are on the crystal's structure and ground state.", "Another structure of this formula, one from the Materials Project in space group P-1, lies 47 meV per atom below the crystal."]}, "run_times": {"this_property": ["r²SCAN+U relaxation in a fixed cell, 7 runs (30 atoms, 96 k-points, spin-polarised): from 70 s (2 steps) to 3.3 min (6 steps) on 16 vCPUs (AMD EPYC), summing to 17 min.", "r²SCAN+U finite-difference Γ-point phonons with their ground state, 3 runs (30 atoms, 96 k-points, spin-polarised): 79 min to 1.8 h each on 16 vCPUs (Intel Xeon), summing to 4.5 h.", "Together these used 77 vCPU-hours."]}}